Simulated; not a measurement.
{"title": "Selective deposition: binding and first reactions of imidazole on bare W(110)", "notation": "A star marks what is bound to the surface.", "series": [{"series": "Selective deposition: imidazole on each surface", "what_changes": "the surface"}, {"series": "Selective deposition: each inhibitor on bare W(110)", "what_changes": "the inhibitor"}], "method": {"slab": "The slab was cut from the bulk crystal, with 4 atomic layers. The lowest 2 are held at the bulk's places. For this record DFT relaxed all but the 32 held atoms of the slab's 64 (W₆₄), in a periodic cell of 10.95 by 10.95 Å at 109° (1.13 nm²) that is 25 Å high.", "dft": "Plane-wave PAW DFT, with a cutoff of 510 eV (around which the plane waves fade out), a 3×3 mesh of k-points centred on Γ, Gaussian smearing of 0.2 eV and a dipole correction. Each gas is one molecule in a box, at the same cutoff. Structures were converged on r²SCAN+rVV10's own forces, to 0.03 eV/Å unless a doubt says otherwise, by our optimiser, in which a learned potential only chooses the next point. Each energy is then a single point with a search for lower electronic states, magnetic ones included. The values in optB88-vdW, rev-vdW-DF2 and RPBE are such single points on r²SCAN+rVV10's structures, and not those methods' own minima or saddles. RPBE has no dispersion term, so can put a state that dispersion binds, as it does a large adsorbed molecule, far too high.", "search_for_poses": "Poses of the whole molecule were proposed by the learned potential PET-MAD-S 1.6.0 and another learned potential, from 240 starts and by brief heating. DFT relaxed 6 of the lowest. The bound state is the lowest that stayed whole, of those and of the reactions' own starts, and a lower one may exist.", "search_for_reactions": "The sorts of reaction were chosen by rule, from the molecule's groups and the face's sites. Each was searched with the potential PET-MAD (PET-MAD-S 1.6, learned from r²SCAN without spin), with D3(BJ) added, from many docked starts at a few sites of each kind and from the lowest poses, by climbing from half-made bonds and by driving them. DFT followed the likeliest paths of the likeliest sorts, going by their tops and by how firmly their products are held. A product is its own path's, and a lower one may lie at another site. A saddle has a negative curvature in DFT, and was followed down on both sides. No barrier was searched for between the gas, the bound state and a path's own start. A lower path, or another reaction altogether, may exist.", "warnings": "The optimiser's points go through the program's interface for dynamics, which can warn of a trajectory's energy whenever the search jumps to an unrelated structure. A real change of electronic state at a given structure shows against its single point, and is then listed as a doubt.", "states": "All of these are r²SCAN+rVV10's, unless a key names another method. An atom's number is its place in the cell, and a bonded neighbour is any atom within about 1.3 times the sum of the covalent radii, which at a saddle can be a mere contact. Energies count from the surface before the step, with any arriving gas far away. An imaginary wavenumber is from DFT's curvature along a direction that the optimiser's model gave, so its size is a lower limit. Where a molecule has no bound empty level, its LUMO is a state of its box. A d band's centre is taken from 10 eV below the Fermi level to 5 eV above. The dipole is the whole cell's, and is positive where its positive end is on top. Lists of vibrations hold the other atoms still, and so can give a smaller imaginary one. Positions are those of the molecule and the atoms that hold it, with the vacuum along +z."}, "known_errors": ["This method's transition states missed our check against measurements: r²SCAN+rVV10 put 18 of 19, mostly of small molecules on silicon and metals, lower against the gas than experiments do, and was off by 0.38 eV on average (76% of their mean size, or 3.7 decades in a rate at 250 °C), and rev-vdW-DF2 by 0.30 eV (59%). A second check judged r²SCAN+rVV10's mean errors by pass marks that we fixed beforehand. Its measurements are mostly of small molecules, and its desorptions mostly of weakly bound ones, near 200 K. The 55 free-energy barriers to desorption from metals were 22% off, mostly too high, which passes, but is no better than guessing one value for all (rev-vdW-DF2 was 30% off, mostly too low, and misses). Without Au and Ag r²SCAN+rVV10's error is 32%, which would miss. The 31 on bare oxides and graphite were 18% off, which passes (rev-vdW-DF2 was 29% off, and misses). The 20 prefactors of desorption were 1.5 decades off, mostly too high, which only just passes, but is no better than guessing one value for all. The 16 free-energy barriers to a first reaction on metals were 26% off, mostly too low, which misses (rev-vdW-DF2 was 26% off, mostly too low, and misses). The 14 free-energy barriers to a layer's decomposition on metals were 51% off, mostly too high, which misses, and is no better than guessing one value for all (rev-vdW-DF2 was 50% off, and misses). The worst was four times too high, in a perfect layer that left its fragments no free site, and 3 more layers gave no value. The 10 chances that a precursor reacts at a collision were 4.2 decades off, too high in 8, which misses, and is no better than guessing one value for all (rev-vdW-DF2 was 4.0 decades off, too high in 8, and misses). About half of those references are our estimates from the dose that saturates a face, whereas the calculation is for its best site. The 12 chances that H₂ or CH₄ reacts at a collision with a metal were 1.6 decades off, too high in 12, which passes (rev-vdW-DF2 was 1.0 decades off, too high in 10, and passes). The 43 full layers' densities were 27% off, which misses. On metals the outcome was right for 42 of 43 molecules that react on heating, and 18 of 27 that leave whole, which misses. Another 5 of its slowest cases hadn't ended. No rate was checked for a precursor of Mo, Ru or Hf, on a native oxide, or for any precursor on a layer.", "In r²SCAN+rVV10, 39 bound states moved by 0.02 eV on average (1% of the binding), and by 0.2 eV at most. The tops of 34 fastest reactions moved by 0.11 eV (11% of the barrier): four were lower by 0.1 to 0.5 eV, and three were higher, the worst by 0.8 and 1.2 eV. Once a slower reaction's top fell by 0.5 eV, which made it the fastest. Both searches share their potentials and their rules for sites, so they can miss the same path.", "Outside the rates, energies are electronic ones, extrapolated to no smearing, with no zero-point, thermal or entropy terms and no spin–orbit coupling. They hold for this slab and coverage, and the slab's size wasn't varied for this case.", "The face is one ideal slab, without steps, defects or impurities other than any that its description names, and it carries one such molecule in each cell.", "These are calculated steps on ideal slabs, and no forecast of whether or where a film grows, even where the methods agree. A rule that we built on such steps called 22 of 50 published cases of selective deposition rightly (44%), where always saying “no selectivity” gets 25."], "binding": {"value": {"quantity": "adsorption energy, which is negative where it binds. With its sign turned it's the barrier to desorption, if none lies in the way of adsorption", "eV": {"r²SCAN+rVV10": -2.85, "optB88-vdW": -2.32, "rev-vdW-DF2": -2.49, "RPBE": -1.04}, "agreement": "The slab's 3 methods with dispersion agree on the sign, and span 0.53 eV, or 19% of r²SCAN+rVV10's value. RPBE, without dispersion, has the same sign as r²SCAN+rVV10."}, "relaxed_poses_above_the_lowest_in_r²SCAN+rVV10_eV": "0.00, 0.05, 0.18, 0.18, 1.18, 1.18. These are the relaxations' own energies, before any search for a lower magnetic state.", "held_by": "3 bonds between its C and the face's W and 3 bonds between its N and the face's W", "shortest_distances_Å": {"its C to the face's W": 2.15, "its N to the face's W": 2.14}, "its_most_stretched_bond": "C–N, by 11%", "states": {"the surface alone": {"bonded_neighbours_Å": {"W61": "10 W at 2.68 to 3.16", "W62": "10 W at 2.68 to 3.16"}, "bader_charges_e": {"W61": -0.06, "W62": -0.06}, "work_function_eV": 4.99, "d_band_centres_from_the_fermi_level_eV": {"W61": -0.2, "W62": -0.2}, "dipole_e_Å": 0.06}, "the free molecule": {"bonded_neighbours_Å": {"C65": "H70 1.08, C66 1.37, N69 1.37", "N67": "H72 1.01, C68 1.36, C66 1.37", "N69": "C68 1.31, C65 1.37"}, "bader_charges_e": {"C65": 0.46, "N67": -1.3, "N69": -1.19}, "homo_lumo_gap_eV": {"r²SCAN+rVV10": 5.57}}, "the bound molecule": {"bonded_neighbours_Å": {"W61": "N69 2.14, 10 W at 2.67 to 3.19", "W62": "C65 2.15, C66 2.26, N69 2.27, 10 W at 2.67 to 3.37", "C65": "H70 1.08, N69 1.43, C66 1.46, W62 2.15", "N67": "H72 1.02, C66 1.49, C68 1.51, W58 2.20", "N69": "C65 1.43, C68 1.46, W61 2.14, W62 2.27"}, "bader_charges_e": {"W61": 0.31, "W62": 0.4, "C65": 0.12, "N67": -1.09, "N69": -1.19, "sum over the atoms from the gas": -1.34}, "work_function_eV": 4.05, "dipole_e_Å": 0.64}}, "vibrations": {"method": "r²SCAN+rVV10, harmonic, with imaginary wavenumbers written as negative", "moving_atoms": "C3H4N2", "zero_point_energy_less_the_reactants_eV": -0.04, "wavenumbers_per_cm": [3440, 3133, 3108, 2999, 1318, 1280, 1205, 1191, 1108, 1070, 1015, 972, 962, 920, 872, 854, 771, 738, 725, 590, 495, 440, 392, 367, 226, 173, 144]}, "positions_Å": "W57 -1.89 5.12 12.67; W58 -2.80 7.77 12.76; W61 0.95 5.17 12.72; W62 0.09 7.84 12.68; C65 0.47 7.54 14.77; C66 -0.73 8.38 14.71; N67 -1.92 7.50 14.75; C68 -1.40 6.09 14.59; N69 0.02 6.27 14.30; H70 1.33 7.64 15.42; H71 -0.82 9.31 15.26; H72 -2.49 7.60 15.59; H73 -1.57 5.52 15.52"}, "reactions": [{"sort": "scission of its N–H bond", "equation": "imidazole → N₂C₃H₃* + H*, by N–H scission", "reacting_bonds": {"where_the_path's_search_began": "over one W atom", "bonds_to_break": ["N67–H72"], "pairs_that_the_search_drew_together": ["H72–W49", "N67–W49"]}, "outcome": "One saddle was found on the path. The product has a lower form, which a learned potential found and DFT relaxed, and the way to it wasn't calculated. The reaction energy is that form's.", "values": [{"quantity": "barrier, from the bound molecule to the highest saddle", "eV": {"r²SCAN+rVV10": 1.06, "optB88-vdW": 1.19, "rev-vdW-DF2": 1.11, "RPBE": 1.01}, "agreement": "The slab's 3 methods with dispersion span 0.13 eV, or 12% of r²SCAN+rVV10's value."}, {"quantity": "energy of the highest saddle, from the reactants apart", "eV": {"r²SCAN+rVV10": -1.78, "optB88-vdW": -1.13, "rev-vdW-DF2": -1.38, "RPBE": -0.03}, "agreement": "The slab's 3 methods with dispersion agree on the sign, and span 0.65 eV, or 37% of r²SCAN+rVV10's value."}, {"quantity": "reaction energy with all the products on the surface, from the reactants apart", "eV": {"r²SCAN+rVV10": -3.25, "optB88-vdW": -2.53, "rev-vdW-DF2": -2.73, "RPBE": -1.4}, "agreement": "The slab's 3 methods with dispersion agree on the sign, and span 0.72 eV, or 22% of r²SCAN+rVV10's value. RPBE, without dispersion, has the same sign as r²SCAN+rVV10."}], "states": [{"state": "the path's start", "is": "a minimum", "energy_eV": -2.79, "lengths_Å": {"N67–H72": 1.02, "H72–W49": 2.89, "N67–W49": 2.16}, "bonded_neighbours_Å": {"W49": "N67 2.16, C68 2.61, 10 W at 2.71 to 3.27", "N67": "H72 1.02, C66 1.48, C68 1.49, W49 2.16", "H72": "N67 1.02"}, "bader_charges_e": {"W49": 0.3, "N67": -1.12, "H72": 0.41, "sum over the atoms from the gas": -1.09}, "work_function_eV": 4.06, "dipole_e_Å": 0.63, "other_bonds_since_the_reactants": "W49–C68, W52–C65, W52–C66, W61–C68, W64–C65, W64–C68 and W64–N69 formed"}, {"state": "the saddle", "is": "a saddle", "energy_eV": -1.78, "lengths_Å": {"N67–H72": 1.37, "H72–W49": 1.89, "N67–W49": 2.21}, "imaginary_wavenumber_per_cm": 1423, "bonded_neighbours_Å": {"W49": "H72 1.89, N67 2.21, C66 2.50, C68 2.55, 10 W at 2.73 to 3.22", "N67": "C66 1.41, C68 1.44, W49 2.21", "H72": "W49 1.89"}, "bader_charges_e": {"W49": 0.3, "N67": -1.06, "H72": 0.07, "sum over the atoms from the gas": -1.24}, "work_function_eV": 4.52, "dipole_e_Å": 0.34, "other_bonds_since_the_reactants": "W49–C66, W49–C68, W52–C65, W52–C66, W61–C68, W64–C65, W64–C68 and W64–N69 formed"}, {"state": "the path's end", "is": "a minimum", "energy_eV": -3.15, "lengths_Å": {"N67–H72": 2.56, "H72–W49": 2.13, "N67–W49": 2.09}, "bonded_neighbours_Å": {"W49": "N67 2.09, H72 2.13, C68 2.52, C66 2.60, 10 W at 2.76 to 3.21", "N67": "C66 1.41, C68 1.41, W49 2.09", "H72": "W50 1.89, W54 1.94, W49 2.13"}, "bader_charges_e": {"W49": 0.52, "N67": -1.1, "H72": -0.47, "sum over the atoms from the gas": -1.7}, "work_function_eV": 4.6, "dipole_e_Å": 0.3, "other_bonds_since_the_reactants": "W49–C66, W49–C68, W50–H72, W52–C65, W52–C66, W54–H72, W61–C68, W64–C65 and 2 more formed"}, {"state": "the settled product", "bonded_neighbours_Å": {"W49": "N67 2.08, C68 2.51, C66 2.56, 10 W at 2.75 to 3.23", "N67": "C66 1.41, C68 1.42, W49 2.08", "H72": "W54 1.92, W55 2.03, W50 2.03"}, "bader_charges_e": {"W49": 0.44, "N67": -1.09, "H72": -0.5}, "work_function_eV": 4.59, "dipole_e_Å": 0.31}], "vibrations_at_its_top": {"method": "r²SCAN+rVV10, harmonic, with imaginary wavenumbers written as negative", "moving_atoms": "C3H4N2", "zero_point_energy_less_the_reactants_eV": -0.25, "wavenumbers_per_cm": [3193, 3173, 2741, 1516, 1293, 1280, 1178, 1148, 1143, 1014, 969, 966, 874, 857, 830, 817, 780, 738, 576, 561, 386, 339, 251, 183, 179, 134, -1427]}, "positions_Å": {"the saddle": "W49 3.67 5.19 12.70; W52 4.59 2.58 12.71; W61 0.87 5.19 12.63; W64 1.82 2.56 12.79; C65 3.41 2.69 14.78; C66 4.20 3.93 14.79; N67 3.28 5.00 14.87; C68 2.03 4.42 14.49; N69 2.03 3.04 14.80; H70 3.71 1.82 15.34; H71 5.14 4.03 15.32; H72 3.48 6.22 14.28; H73 1.13 4.98 14.84", "the settled product": "W49 3.67 5.19 12.76; W50 2.73 7.78 12.64; W52 4.57 2.57 12.71; W54 5.50 7.73 12.64; W55 4.56 10.33 12.67; W61 0.89 5.19 12.63; W64 1.80 2.55 12.77; C65 3.32 2.59 14.83; C66 4.15 3.77 14.83; N67 3.32 4.91 14.80; C68 2.05 4.37 14.49; N69 1.96 2.99 14.80; H70 3.56 1.67 15.34; H71 5.10 3.84 15.34; H72 4.21 8.63 13.74; H73 1.17 4.99 14.80"}}, {"sort": "scission of one of its C–H bonds", "equation": "imidazole → C₃H₃N₂* + H*, by C–H scission", "reacting_bonds": {"where_the_path's_search_began": "at a C bonded to one H and two N, over one W atom", "bonds_to_break": ["C68–H73"], "pairs_that_the_search_drew_together": ["H73–W57", "C68–W57"]}, "outcome": "One saddle was found on the path. The product has a lower form, which a learned potential found and DFT relaxed, and the way to it wasn't calculated. The reaction energy is that form's.", "doubts": ["Some of these results are doubtful; see the notes after them."], "values": [{"quantity": "barrier, from the bound molecule to the highest saddle", "eV": {"r²SCAN+rVV10": 1.02, "optB88-vdW": 1.12, "rev-vdW-DF2": 1.03, "RPBE": 1.06}, "agreement": "The slab's 3 methods with dispersion span 0.10 eV, or 10% of r²SCAN+rVV10's value."}, {"quantity": "energy of the highest saddle, from the reactants apart", "eV": {"r²SCAN+rVV10": -1.83, "optB88-vdW": -1.21, "rev-vdW-DF2": -1.45, "RPBE": 0.02}, "agreement": "The slab's 3 methods with dispersion agree on the sign, and span 0.62 eV, or 34% of r²SCAN+rVV10's value."}, {"quantity": "reaction energy with all the products on the surface, from the reactants apart", "eV": {"r²SCAN+rVV10": -3.29, "optB88-vdW": -2.54, "rev-vdW-DF2": -2.79, "RPBE": -1.33}, "agreement": "The slab's 3 methods with dispersion agree on the sign, and span 0.75 eV, or 23% of r²SCAN+rVV10's value. RPBE, without dispersion, has the same sign as r²SCAN+rVV10."}], "states": [{"state": "the saddle", "is": "a saddle", "energy_eV": -1.83, "lengths_Å": {"C68–H73": 1.51, "H73–W57": 1.85, "C68–W57": 2.08}, "imaginary_wavenumber_per_cm": 1128, "bonded_neighbours_Å": {"W57": "H73 1.85, C68 2.08, 10 W at 2.66 to 3.44", "C68": "N69 1.40, N67 1.47, W57 2.08, W62 2.51, W58 2.52", "H73": "W57 1.85"}, "bader_charges_e": {"W57": 0.24, "C68": 0.28, "H73": -0.11, "sum over the atoms from the gas": -1.4}, "work_function_eV": 4.01, "dipole_e_Å": 0.67, "other_bonds_since_the_reactants": "W58–N67, W58–C68, W61–N69, W62–C65, W62–C66, W62–C68 and W62–N69 formed"}, {"state": "the settled product", "bonded_neighbours_Å": {"W57": "C68 2.09, 10 W at 2.66 to 3.37", "C68": "N69 1.40, N67 1.47, W57 2.09, W62 2.45, W58 2.49", "H73": "W64 1.91, W61 2.03, W60 2.05"}, "bader_charges_e": {"W57": 0.28, "C68": 0.15, "H73": -0.49}, "work_function_eV": 4.07, "dipole_e_Å": 0.63}], "notes_on_the_results": {"doubts": ["Another proposed path, which might be lower, came to nothing in DFT. The path has a hump, at which no saddle was found."]}}], "rates": {"about": "Rates are by transition-state theory, from each named method's energies on r²SCAN+rVV10's structures, with a value for each temperature. The spread is the range of the methods' logarithms. rev-vdW-DF2 and optB88-vdW are close kin, so their agreement shows little. Gases are ideal, with their translation, rigid rotation, symmetry number and spin. Calculated vibrations are r²SCAN+rVV10's harmonic ones, of the whole molecule and of the surface's light atoms that it engages. A small imaginary one counts as real, and any under 50 cm⁻¹ is raised to that. Estimated vibrations come from a rule of ours, which turns a gas's rigid motions into soft vibrations and is fitted to calculated ones, so their prefactors are only typical ones. On 919 calculated states, most of them outside that fit, it misses the free energy's thermal part by 12% on average (about 13-fold in a rate at 280 °C), and by far more with bulky ligands, so it's shifted to match a like calculated state where there is one. Every site is taken to cover 0.2 nm², to match the calculated one, to ignore its neighbours and to trap each molecule that strikes it while it's empty. Desorption follows from that by detailed balance. “At once” marks a constant over kT/h, about 10¹³ s⁻¹, where this theory fails and no spread is given. A reaction's rate is how fast an unreacted site is converted for good, if that were its only reaction. A product can fall back until its by-product leaves, or until a further step uses it up, which is assumed to take a second. Only the time that a site spends unreacted is counted, so a rate can exceed that step's. An H atom that splits off an arriving molecule on a metal is assumed not to return. The rate includes the wait for a molecule, so it can't exceed the collisions, and methods that all reach that limit may still differ on the barrier. Tunnelling, other conformers and a weakly bound molecule's free gliding are left out, so the spread isn't the whole error. These are single steps on an ideal face, and not rates of growth.", "celsius": [150, 250, 350, 450], "gas_pressure_Pa": 10, "log10_collisions_with_a_site_per_second": [4.5, 4.4, 4.4, 4.4], "the_whole_molecule": {"vibrations": "calculated", "entropy_of_adsorption_J_per_mol_K_at_250_C_and_1_bar": -208, "desorption": {"log10_prefactor_per_second_at_250_C": 19.1, "arrhenius_activation_energy_eV_at_250_C": {"r²SCAN+rVV10": 2.84, "rev-vdW-DF2": 2.48, "optB88-vdW": 2.32}, "log10_rate_constant_per_second": {"r²SCAN+rVV10": [-14.8, -8.3, -3.9, -0.8], "rev-vdW-DF2": [-10.5, -4.8, -1.0, 1.7], "optB88-vdW": [-8.5, -3.2, 0.3, 2.9], "spread": [6.3, 5.1, 4.2, 3.7]}}, "log10_share_of_sites_taken_if_it_did_not_react": {"r²SCAN+rVV10": [0.0, 0.0, 0.0, 0.0], "rev-vdW-DF2": [0.0, 0.0, 0.0, 0.0], "optB88-vdW": [0.0, 0.0, 0.0, 0.0], "spread": [0.0, 0.0, 0.0, 0.0]}}, "reactions": [{"equation": "imidazole → N₂C₃H₃* + H*, by N–H scission", "note": "By r²SCAN+rVV10 at 350 °C its H could return within a second, so its rate holds only if that H is carried off.", "vibrations": "calculated and estimated", "over_its_transition_state_from_the_bound_molecule": {"log10_prefactor_per_second_at_250_C": 13.7, "arrhenius_activation_energy_eV_at_250_C": {"r²SCAN+rVV10": 0.91, "rev-vdW-DF2": 0.95, "optB88-vdW": 1.04}, "log10_rate_constant_per_second": {"r²SCAN+rVV10": [3.0, 5.0, 6.4, 7.4], "rev-vdW-DF2": [2.4, 4.6, 6.1, 7.1], "optB88-vdW": [1.4, 3.8, 5.4, 6.5], "spread": [1.6, 1.2, 1.0, 0.9]}}, "log10_reverse_rate_constant_per_second": {"r²SCAN+rVV10": [-3.1, 0.2, 2.4, 3.9], "rev-vdW-DF2": [-1.8, 1.2, 3.2, 4.7], "optB88-vdW": [-2.4, 0.7, 2.8, 4.3], "spread": [1.3, 1.0, 0.8, 0.8]}, "log10_chance_that_a_colliding_molecule_reacts_before_it_leaves": {"r²SCAN+rVV10": [0.0, 0.0, 0.0, 0.0], "rev-vdW-DF2": [0.0, 0.0, 0.0, 0.0], "optB88-vdW": [0.0, 0.0, 0.0, 0.0], "spread": [0.0, 0.0, 0.0, 0.0]}, "log10_rate_per_site_per_second_if_it_were_the_only_reaction": {"r²SCAN+rVV10": [3.0, 4.3, 4.4, 4.4], "rev-vdW-DF2": [2.4, 4.2, 4.4, 4.4], "optB88-vdW": [1.4, 3.7, 4.4, 4.4], "spread": [1.6, 0.6, 0.0, 0.0]}}, {"equation": "imidazole → C₃H₃N₂* + H*, by C–H scission", "note": "By r²SCAN+rVV10 at 450 °C its H could return within a second, so its rate holds only if that H is carried off.", "vibrations": "calculated", "over_its_transition_state_from_the_bound_molecule": {"log10_prefactor_per_second_at_250_C": 13.4, "log10_rate_constant_per_second": {"r²SCAN+rVV10": [2.7, 4.8, 6.1, 7.2], "rev-vdW-DF2": [2.5, 4.6, 6.0, 7.1], "optB88-vdW": [1.5, 3.8, 5.3, 6.5], "spread": [1.2, 1.0, 0.8, 0.7]}}, "log10_rate_per_site_per_second_if_it_were_the_only_reaction": {"r²SCAN+rVV10": [2.7, 4.3, 4.4, 4.4], "rev-vdW-DF2": [2.5, 4.2, 4.4, 4.4], "optB88-vdW": [1.5, 3.7, 4.4, 4.4], "spread": [1.2, 0.6, 0.0, 0.0]}}]}, "run_times": ["placing of the adsorbate's starts, by geometry alone: 3 s on 4 vCPUs (AMD EPYC).", "relaxations with a learned potential, and not DFT, 2 runs (73 atoms): 1 to 19 s each on one shared H100.", "anneals by molecular dynamics, and relaxations with a learned potential, and not DFT, 3 runs (73 atoms): 27 to 50 s each on one shared H100.", "search for poses with the learned potential PET-MAD-S 1.6.0 and D3 (73 atoms): 881 s on 16 vCPUs (AMD EPYC).", "r²SCAN+rVV10 relaxation, with the learned potential PET-MAD choosing the steps, 9 runs (64 to 73 atoms): 85 to 399 s each on 16 vCPUs (AMD EPYC, Intel Xeon).", "r²SCAN+rVV10 single point, with a search for lower electronic states, 10 runs (64 to 73 atoms): 456 to 1,448 s each on 16 vCPUs (AMD EPYC, Intel Xeon).", "r²SCAN+rVV10 relaxation of a molecule in the DFT code, with the learned potential PET-MAD choosing the steps (9 atoms): 21 s on 8 vCPUs (AMD EPYC).", "r²SCAN+rVV10 single point of a molecule in the DFT code, with a search for lower electronic states (9 atoms): 21 s on 8 vCPUs (AMD EPYC).", "search for the step's paths with the learned potential PET-MAD and D3(BJ), 2 runs (73 atoms): 1,405 to 1,738 s each on 16 vCPUs (AMD EPYC, Intel Xeon).", "r²SCAN+rVV10 search for saddles and their ends in the DFT code, with the learned potential PET-MAD choosing the steps, 2 runs (73 atoms): 2,303 to 11,535 s each on 32 vCPUs (Intel Xeon).", "rev-vdW-DF2 single point, with a search for lower electronic states, 4 runs (64 to 73 atoms): 237 to 309 s each on 16 vCPUs (AMD EPYC).", "optB88-vdW single point, with a search for lower electronic states, 4 runs (64 to 73 atoms): 236 to 873 s each on 16 vCPUs (AMD EPYC, Intel Xeon).", "RPBE single point, with a search for lower electronic states, 4 runs (64 to 73 atoms): 229 to 384 s each on 16 vCPUs (AMD EPYC, Intel Xeon).", "rev-vdW-DF2 single point of a molecule in the DFT code, with a search for lower electronic states (9 atoms): 45 s on 8 vCPUs (Intel Xeon).", "optB88-vdW single point of a molecule in the DFT code, with a search for lower electronic states (9 atoms): 45 s on 8 vCPUs (Intel Xeon).", "RPBE single point of a molecule in the DFT code, with a search for lower electronic states (9 atoms): 24 s on 8 vCPUs (Intel Xeon).", "rev-vdW-DF2 single points on 3 structures in the DFT code, with a search for lower electronic states, 2 runs (73 atoms): 828 to 1,579 s each on 16 vCPUs (AMD EPYC, Intel Xeon).", "optB88-vdW single points on 3 structures in the DFT code, with a search for lower electronic states, 2 runs (73 atoms): 958 to 2,523 s each on 16 vCPUs (AMD EPYC, Intel Xeon).", "RPBE single points on 3 structures in the DFT code, with a search for lower electronic states, 2 runs (73 atoms): 948 to 1,963 s each on 16 vCPUs (AMD EPYC, Intel Xeon).", "r²SCAN+rVV10 force constants by finite differences in the DFT code, 4 runs (73 atoms): 1,876 to 3,974 s each on 16 vCPUs (AMD EPYC, Intel Xeon).", "r²SCAN+rVV10 force constants by finite differences in the DFT code (9 atoms): 268 s on 8 vCPUs (AMD EPYC)."]}